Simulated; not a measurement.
{"formula": "Tl2TiW3O12", "space_group": "C2", "property": "relaxed structure and formation energy", "method": {"name": "r²SCAN", "program": "our DFT code", "known_error": "On oxides and halides in our tests, it missed measured formation enthalpies by 0.07 eV per atom and volumes by 1% on average. Its competing phases and elements may have used any of our builds. Put on one zero, their energies agreed within 0.13 meV per atom in nine of ten, but about one magnetic run in fifty ended in another state."}, "notes": ["A learned potential took the relaxation's first steps, and DFT finished it. No distortion of lower symmetry was looked for, except any that an order of spins or orbitals brings, so the crystal may be unstable against one.", "The values with spin–orbit coupling rest on a further run, with no atom moved. All the others leave it out. In our tests on six compounds, our DFT code and VASP differed by 0.01 eV per atom on average in the coupling's effect on the formation energy.", "The hull is built from a list of measured and predicted phases of these elements, in the same method. Most of those were relaxed by a learned potential and then loosely by DFT, which in a few left the potential's cell as it was.", "In our tests the cohesive energies of 22 transition metals missed by 0.4 eV per atom on average, and a compound carries its elements' errors in proportion.", "Without spin–orbit coupling, which lowers free atoms of Tl, Pb, Bi and Po, the cohesive energy is too high.", "A label such as W1 counts that element's sites, in the structure's order.", "The formation energy is relative to hcp Tl, ω-Ti (lower in r²SCAN than its usual form), bcc W and O₂ molecules.", "Our list of phases has no other structure of this formula, so none was compared.", "In a wide-gap oxide of Ti, V, Nb, Ta, Mo or W, the gap in r²SCAN is typically 0 to 15% below the measured edge of absorption, by our tests."], "structure": {"cell": {"a": 12.247, "b": 7.465, "c": 7.182, "beta": 123.75}, "sites": [["Tl", "4c", 0.1342, 0, 0.3674], ["Ti", "2a", 0, 0.6143, 0], ["W", "2b", 0, 0.5747, 0.5], ["W", "4c", 0.2489, 0.3259, 0.0173], ["O", "4c", 0.0597, 0.6215, 0.3148], ["O", "4c", 0.1266, 0.4339, 0.055], ["O", "4c", 0.1272, 0.4196, 0.6877], ["O", "4c", 0.1278, 0.8021, 0.0597], ["O", "4c", 0.1301, 0.7874, 0.6862], ["O", "4c", 0.1824, 0.1059, 0.9407]], "relaxed_in": "r²SCAN", "before_relaxation": {"source": "a guess, made by putting other elements into another crystal's structure, and relaxing or resizing it with learned potentials", "space_group": "C2", "cell": {"a": 12.274, "b": 7.432, "c": 7.175, "beta": 123.41}, "sites": [["Tl", "4c", 0.1417, 0, 0.3757], ["Ti", "2a", 0, 0.6111, 0], ["W", "2b", 0, 0.5618, 0.5], ["W", "4c", 0.2494, 0.3182, 0.0215], ["O", "4c", 0.0593, 0.6111, 0.3148], ["O", "4c", 0.1264, 0.4245, 0.0562], ["O", "4c", 0.1271, 0.4084, 0.6868], ["O", "4c", 0.128, 0.7925, 0.0597], ["O", "4c", 0.1304, 0.7796, 0.6847], ["O", "4c", 0.1839, 0.0966, 0.9441]]}}, "values": {"formation_energy_eV_per_atom": -2.305, "energy_above_hull_meV_per_atom": 0, "cohesive_energy_eV_per_atom": 6.02, "band_gap_eV": 3.33, "gap_is_direct": false, "least_direct_gap_eV": 3.36, "density_g_per_cm3": 7.3, "volume_Å3_per_atom": 15.16, "magnetic_order": "none", "formation_energy_with_spin_orbit_eV_per_atom": -2.274, "band_gap_with_spin_orbit_eV": 3.24, "least_direct_gap_with_spin_orbit_eV": 3.27, "dimensions_of_bonding": 3, "is_polar": true, "nearest_neighbours_Å": {"W–O": 1.78, "Ti–O": 1.92, "Tl–O": 2.62}, "neighbours": {"Tl": "3 O (1 at 2.62, 1 at 2.81 and 1 at 2.93 Å) [TlO₃, with angles of 54, 59 and 111°; 3 more O at 3.21 to 3.31 Å]", "Ti": "6 O (2 at 1.92, 2 at 1.95 and 2 at 1.96 Å) [TiO₆ octahedron]", "W1": "6 O (2 at 1.80, 2 at 1.87 and 2 at 2.12 Å) [WO₆ octahedron, uneven bonds, angles 82 to 100°]", "W2": "6 O at 1.78 to 2.21 Å [WO₆ octahedron, uneven bonds, angles 79 to 100°]", "O1 and O4": "1 W at 1.87 to 1.88 Å, 1 Ti at 1.95 to 1.96 Å (W–O–Ti 132 to 141°) and 1 Tl at 2.62 to 2.93 Å", "O2": "1 W at 1.85 Å and 1 Ti at 1.92 Å (W–O–Ti 155°)", "O3 and O6": "2 W (1 at 1.78 to 1.80 and 1 at 2.10 to 2.21 Å) (139 to 147° apart)", "O5": "2 W at 1.82 and 2.12 Å (134° apart) and 1 Tl at 2.81 Å"}, "shortest_distances_of_other_pairs_Å": {"Ti–W": 3.52, "Tl–Ti": 3.62, "W–W": 3.63, "Tl–W": 3.93}, "lowest_mixture_of_other_formulas": [{"formula": "Tl2W4O13", "space_group": "P1", "share_of_atoms": 0.528, "formation_energy_eV_per_atom": -2.138, "structure_is_by_analogy": true}, {"formula": "Tl2W2O7", "space_group": "P2_1/c", "share_of_atoms": 0.306, "formation_energy_eV_per_atom": -1.999, "structure_is_by_analogy": true}, {"formula": "TiO2", "space_group": "I4_1/amd", "share_of_atoms": 0.167, "formation_energy_eV_per_atom": -3.326, "structure_is_from": "the Materials Project"}], "energy_above_that_mixture_meV_per_atom": -11}, "notes_on_the_results": {"notes": ["Through its 3 O, Tl shares edges with 1 Ti and 1 W, and corners with 2 W. Through its 6 O, Ti shares edges with 2 Tl, and corners with 6 W. Through its 6 O, W1 shares edges with 2 Tl, and corners with 2 Ti and 4 W (W–O–W 134 to 147°). Through its 6 O, W2 shares corners with 2 Tl, 2 Ti and 4 W (W–O–W 134 to 147°).", "The TiO₂ in the mixture lies 14 meV per atom below its usual form, which is in space group P4_2/mnm (COD 9001681).", "The relaxed crystal is itself among the listed phases, one built by analogy with a form of Tl₂TiTe₃O₁₂.", "No moments survive from a start with parallel spins.", "The band gap is indirect, from a point near k = (1.1, 0.01, −0.29) to a point near k = (0.6, 0, 0.21). At their nearest, the two edges' k-points lie 0.24 Å⁻¹ apart. The least direct gap lies at the zone-boundary point k = (1, 0, 0). Here k is in the reciprocal axes of the conventional cell."]}, "run_times": {"relaxation_and_ground_state": ["The learned potential PET-MAD, first guess at the structure, which DFT may not use (18 atoms): 12 s on 4 vCPUs (Intel Xeon).", "Our DFT code, r²SCAN single point, 2 runs (18 atoms): 11 s (24 k-points) and 21 s (36 k-points, spin-polarised) on 4 vCPUs (AMD EPYC).", "Our DFT code, r²SCAN relaxation, 2 runs (18 atoms): 12 s (36 k-points, 9 steps) and 12 s (144 k-points, 2 steps) on 16 vCPUs (AMD EPYC).", "Our DFT code, r²SCAN single point with band energies (18 atoms, 36 k-points, bands at 78 k-points): 15 s on 16 vCPUs (AMD EPYC).", "Our DFT code, r²SCAN single point with band energies, 3 runs (18 atoms, 36 k-points): from 18 s (bands at 15 k-points) to 23 s (bands at 26 k-points) on 4 vCPUs (AMD EPYC), summing to 59 s.", "Our DFT code, r²SCAN+SOC single point with band energies (18 atoms, 24 k-points, bands at 11 k-points): 11 s on 16 vCPUs (AMD EPYC).", "Our DFT code, r²SCAN+SOC single point with band energies (18 atoms, 24 k-points, with a search for the band edges over many further k-points): 33 s on 16 vCPUs (Intel Xeon).", "Together these used 29 vCPU-minutes."]}}